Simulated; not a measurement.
{"material": "amorphous SiO₂/largely crystalline HfO₂ with an oxide layer of 75% In and 25% Ge", "family": "dipole layers between amorphous silica and largely crystalline hafnia", "design": {"dopant": "Ge", "codopant": "In", "share": 75}, "added_cations_1e14_per_cm2": {"Ge": 1.81, "In": 5.44}, "method": "Learned potentials made this structure. NEP89 quenched the two films, and PET-MAD relaxed them, and then, with every mass set to 25 u, melted the middle of the stack at 5000 K, held it at 3200 K for 4.5 ps, cooled it to 1400 K in 9 ps and then to 100 K, and relaxed it. r²SCAN at 500 eV (PAW, Γ point, dipole correction) then relaxed it for up to 12 steps, towards 0.12 eV/Å. Atoms tagged 0 stayed where the potentials put them, and those tagged 2 moved as one body. The undoped stacks' and crystalline oxides' values were calculated beforehand in the DFT code, with the same PAW files. A threshold shift is the vacuum step of a blank, which is the same stack with a layer of HfO₂, less this stack's.", "check_against_measurements": "This method missed its check: for six elements, differences between mean shifts were 0.32 V off, where 0.25 was allowed and predicting no change gives 0.44. That supports a large change's direction, and not its size. The other quantities are unchecked. No measured shift was compared for Ge. No measured shift was compared for In.", "limits": "There is no silicon channel, gate metal or fixed charge, and the layer was put at the interface by hand. The potentials have no explicit long-range electrostatics. PET-MAD's energies favour large dipoles more than r²SCAN's do, so it probably exaggerates differences between layers. The slab's free faces can set its gap. The melt's height is fixed by an assumed volume for each oxide, which the added thickness mostly repeats.", "note": "This is one small glass. Its step scatters from glass to glass by 0.6 to 1.2 V, depending on the layer, so only the mean of many is a prediction. A state's shares are as the DFT code divides it among the atoms, and another division would give other shares.", "zero_of_the_shifts": "The blank only adds HfO₂ to HfO₂, which should shift nothing, yet its vacuum step lies 0.26 ± 0.05 V from that of the stack with no layer, for an unknown cause. So the zero of these shifts is unsure by about that much, and those from the blank were mostly more negative than the measured ones. This layer's mean shift is negative from the blank and positive from the stack with no layer, so the calculation doesn't show which way it moves a threshold.", "threshold_shift_of_all_cells_V": {"mean": -0.143, "standard_error": 0.076, "cells": 127, "mean_from_the_stack_with_no_layer": 0.118}, "r2SCAN": {"vacuum_step_hafnia_less_silica_eV": -1.491, "slab_gap_eV": 2.639, "highest_filled_state_shares": {"O": 0.95, "Si": 0.02, "Hf": 0.03, "Ge": 0.0, "In": 0.0}, "lowest_empty_state_shares": {"O": 0.53, "Si": 0.05, "Hf": 0.03, "Ge": 0.01, "In": 0.39}, "threshold_shift_V": -0.436, "largest_force_left_eV_per_angstrom": 0.076, "dopants": {"Ge": {"effective_coordination_number": 4.46, "oxygen_bond_angstrom": 1.788, "share_of_its_oxygens_on_Si": 0.11, "share_of_its_oxygens_on_Hf": 0.89}, "In": {"effective_coordination_number": 4.51, "oxygen_bond_angstrom": 2.136, "share_of_its_oxygens_on_Si": 0.36, "share_of_its_oxygens_on_Hf": 0.72}}, "Si_O_Si_bridges": 40, "oxygens_on_one_Si": 16, "O_O_bonds": 0}, "structure_from_the_learned_potentials": {"cell_angstrom": [10.5, 10.5, 29.0], "elements": "O O O O Si O O Si Si Si O O Si O O O O Si Si O O O O O Si Si O Si O O O O O Si Si Si O Si Si Si Si O O O O O O Si O O O O O O O O O O Si Si Si O O Si O O Si O O O Si O O O O O Hf O O Hf O O O O Hf O O O O O O O Hf O Hf O Hf O O Hf O O Hf Hf Hf Hf O Hf Hf O O Hf O O Hf O O O O O O Hf Hf O Hf O O O O O Hf Hf Hf O O Hf O Hf O O Hf O O O O O Ge O O Ge O O In O O O O In O O O In In In In", "tags": "101101000001100010010001011001010111111110001101100101011110111010010001211112222122122111112211122211121112211212122121211121121212222212211222111111111111111111111", "positions_angstrom": [[1.867, 5.395, 10.526], [8.428, 9.501, 7.468], [1.513, 2.488, 9.385], [3.278, 2.775, 17.886], [6.46, 1.243, 5.991], [3.84, 5.357, 18.229], [7.334, 5.438, 5.708], [0.918, 10.482, 6.505], [5.293, 10.36, 8.236], [8.407, 6.592, 6.167], [3.147, 2.494, 6.074], [7.336, 5.782, 11.328], [4.349, 9.962, 15.153], [2.041, 4.934, 6.044], [6.105, 4.55, 7.958], [6.341, 0.931, 7.584], [5.103, 0.152, 9.801], [0.314, 2.493, 8.318], [7.405, 8.448, 8.163], [2.903, 8.701, 9.779], [0.814, 1.424, 7.228], [8.409, 8.034, 5.336], [5.873, 8.886, 7.775], [4.558, 5.237, 10.137], [0.693, 5.272, 6.912], [6.17, 1.129, 13.358], [5.471, 1.587, 11.989], [3.574, 0.929, 6.119], [9.287, 2.164, 8.711], [5.008, 2.706, 9.729], [3.861, 0.274, 7.595], [5.007, 8.786, 11.561], [2.281, 0.068, 5.607], [1.403, 9.077, 9.26], [1.731, 9.063, 13.814], [8.712, 4.99, 11.339], [3.612, 4.332, 12.444], [0.707, 6.202, 9.73], [9.108, 2.058, 10.404], [3.654, 4.24, 17.097], [3.463, 8.43, 11.358], [7.872, 6.982, 7.659], [10.147, 10.115, 5.557], [5.003, 0.852, 5.321], [6.114, 2.516, 14.297], [0.456, 7.874, 9.924], [0.218, 3.897, 7.577], [4.61, 1.441, 10.645], [3.0, 1.312, 11.054], [9.927, 5.966, 6.141], [1.153, 6.205, 8.14], [3.399, 6.884, 11.799], [7.592, 0.254, 5.331], [2.337, 9.17, 12.289], [3.555, 4.084, 8.085], [8.438, 3.428, 10.934], [1.79, 7.518, 14.329], [10.337, 7.709, 16.449], [1.447, 1.395, 10.575], [6.264, 4.364, 6.326], [3.353, 5.388, 11.242], [0.893, 10.402, 10.088], [9.81, 5.577, 10.251], [4.898, 4.13, 8.998], [0.058, 1.898, 11.29], [6.743, 2.852, 5.876], [3.355, 4.049, 6.459], [9.375, 5.026, 12.856], [0.94, 9.397, 7.709], [4.732, 4.597, 5.771], [8.635, 9.6, 5.858], [7.57, 8.435, 9.774], [4.559, 9.598, 21.863], [7.779, 8.366, 15.225], [0.416, 3.254, 18.345], [6.091, 4.406, 19.704], [2.289, 6.204, 19.32], [7.328, 0.851, 23.623], [2.03, 9.596, 21.657], [0.788, 2.598, 23.246], [7.328, 7.854, 23.635], [4.87, 8.557, 15.832], [7.328, 4.346, 23.629], [4.884, 4.352, 23.672], [7.276, 9.462, 19.575], [4.884, 7.846, 23.674], [4.563, 2.6, 21.858], [8.406, 7.701, 20.019], [8.461, 3.144, 17.772], [8.491, 5.871, 18.095], [2.63, 4.327, 20.105], [0.208, 9.656, 13.877], [6.033, 2.598, 23.252], [9.806, 9.597, 21.866], [8.749, 9.817, 14.355], [7.503, 5.272, 15.235], [7.218, 2.825, 19.496], [4.886, 0.85, 23.674], [7.279, 6.106, 21.674], [6.031, 9.598, 23.255], [0.46, 1.174, 16.396], [2.505, 7.222, 17.443], [1.944, 2.54, 19.54], [0.783, 6.098, 23.248], [1.969, 9.656, 19.561], [1.35, 6.586, 15.973], [3.319, 0.997, 19.964], [3.445, 7.848, 22.143], [6.027, 6.099, 23.255], [8.759, 4.191, 20.052], [8.159, 0.922, 19.87], [8.692, 7.85, 22.156], [6.116, 6.802, 17.513], [7.278, 9.6, 21.67], [6.864, 6.207, 19.44], [4.562, 6.1, 21.855], [10.14, 4.352, 23.676], [3.246, 7.881, 19.997], [2.081, 7.851, 23.621], [5.637, 6.457, 13.761], [9.808, 6.102, 21.862], [4.429, 0.956, 18.016], [9.699, 7.61, 18.293], [6.14, 2.168, 17.901], [3.448, 4.349, 22.14], [8.773, 9.424, 18.174], [4.872, 4.185, 16.02], [2.034, 2.601, 21.657], [5.884, 7.89, 19.786], [2.081, 4.345, 23.614], [6.432, 7.051, 15.546], [3.45, 0.848, 22.14], [8.696, 4.35, 22.155], [10.141, 0.85, 23.675], [9.81, 2.602, 21.862], [0.786, 9.596, 23.247], [0.421, 5.765, 18.526], [8.698, 0.849, 22.152], [2.081, 0.846, 23.611], [4.52, 0.765, 16.095], [7.278, 2.426, 16.084], [2.032, 6.105, 21.661], [10.139, 7.846, 23.679], [7.283, 2.604, 21.668], [2.27, 4.529, 16.217], [3.15, 9.822, 17.986], [9.61, 4.492, 18.52], [8.098, 0.696, 16.074], [8.311, 8.614, 12.613], [8.984, 4.714, 14.529], [8.276, 0.729, 10.628], [7.714, 0.685, 13.36], [9.621, 0.824, 17.905], [8.956, 3.024, 15.02], [0.736, 0.759, 19.364], [5.766, 10.06, 18.481], [0.715, 8.156, 19.415], [6.535, 7.52, 11.99], [2.789, 9.901, 14.726], [10.451, 5.045, 15.473], [5.34, 10.349, 13.921], [9.013, 9.386, 10.855], [4.492, 8.12, 18.024], [0.643, 3.106, 16.079], [5.012, 4.436, 13.939]]}, "structure_after_r2SCAN": {"cell_angstrom": [10.5, 10.5, 29.0], "elements": "O O O O Si O O Si Si Si O O Si O O O O Si Si O O O O O Si Si O Si O O O O O Si Si Si O Si Si Si Si O O O O O O Si O O O O O O O O O O Si Si Si O O Si O O Si O O O Si O O O O O Hf O O Hf O O O O Hf O O O O O O O Hf O Hf O Hf O O Hf O O Hf Hf Hf Hf O Hf Hf O O Hf O O Hf O O O O O O Hf Hf O Hf O O O O O Hf Hf Hf O O Hf O Hf O O Hf O O O O O Ge O O Ge O O In O O O O In O O O In In In In", "tags": "101101000001100010010001011001010111111110001101100101011110111010010001211112222122122111112211122211121112211212122121211121121212222212211222111111111111111111111", "positions_angstrom": [[1.825, 5.38, 10.521], [8.428, 9.501, 7.468], [1.518, 2.483, 9.377], [3.33, 2.98, 17.662], [6.46, 1.243, 5.991], [3.869, 5.56, 18.019], [7.334, 5.438, 5.708], [0.918, 10.482, 6.505], [5.293, 10.36, 8.236], [8.407, 6.592, 6.167], [3.147, 2.494, 6.074], [7.303, 5.723, 11.243], [4.388, 10.09, 14.963], [2.041, 4.934, 6.044], [6.105, 4.55, 7.958], [6.341, 0.931, 7.584], [5.091, 0.152, 9.794], [0.314, 2.493, 8.318], [7.405, 8.448, 8.163], [2.938, 8.664, 9.662], [0.814, 1.424, 7.228], [8.409, 8.034, 5.336], [5.873, 8.886, 7.775], [4.541, 5.24, 10.124], [0.693, 5.272, 6.912], [6.257, 1.207, 13.231], [5.54, 1.69, 11.887], [3.574, 0.929, 6.119], [9.287, 2.164, 8.711], [5.009, 2.692, 9.663], [3.861, 0.274, 7.595], [5.048, 8.752, 11.425], [2.281, 0.068, 5.607], [1.43, 9.068, 9.233], [1.785, 9.181, 13.627], [8.71, 4.987, 11.245], [3.584, 4.369, 12.425], [0.691, 6.202, 9.711], [9.121, 2.03, 10.4], [3.702, 4.445, 16.884], [3.506, 8.43, 11.241], [7.872, 6.982, 7.659], [10.147, 10.115, 5.557], [5.003, 0.852, 5.321], [6.21, 2.613, 14.146], [0.462, 7.884, 9.921], [0.218, 3.897, 7.577], [4.614, 1.46, 10.61], [3.018, 1.347, 11.055], [9.927, 5.966, 6.141], [1.153, 6.205, 8.14], [3.349, 6.911, 11.728], [7.592, 0.254, 5.331], [2.407, 9.256, 12.117], [3.555, 4.084, 8.085], [8.464, 3.402, 10.939], [1.839, 7.637, 14.129], [10.41, 7.988, 16.216], [1.466, 1.393, 10.568], [6.264, 4.364, 6.326], [3.321, 5.404, 11.212], [0.931, 10.392, 10.072], [9.77, 5.575, 10.129], [4.898, 4.13, 8.998], [0.077, 1.878, 11.283], [6.743, 2.852, 5.876], [3.355, 4.049, 6.459], [9.44, 5.157, 12.714], [0.94, 9.397, 7.709], [4.732, 4.597, 5.771], [8.635, 9.6, 5.858], [7.615, 8.433, 9.771], [4.599, 9.822, 21.625], [7.81, 8.476, 15.15], [0.46, 3.459, 18.094], [6.156, 4.61, 19.476], [2.317, 6.424, 19.089], [7.368, 1.076, 23.385], [2.07, 9.82, 21.419], [0.828, 2.823, 23.007], [7.368, 8.078, 23.396], [4.904, 8.69, 15.644], [7.368, 4.571, 23.391], [4.924, 4.576, 23.433], [7.338, 9.687, 19.342], [4.924, 8.07, 23.436], [4.603, 2.825, 21.62], [8.462, 7.92, 19.78], [8.499, 3.382, 17.539], [8.543, 6.101, 17.848], [2.626, 4.546, 19.865], [0.264, 9.766, 13.649], [6.073, 2.823, 23.014], [9.846, 9.822, 21.628], [8.826, 9.869, 14.236], [7.514, 5.369, 15.046], [7.284, 3.04, 19.268], [4.926, 1.075, 23.436], [7.319, 6.331, 21.436], [6.071, 9.822, 23.017], [0.583, 1.347, 16.164], [2.556, 7.426, 17.221], [1.99, 2.755, 19.296], [0.823, 6.323, 23.01], [2.017, 9.863, 19.325], [1.379, 6.771, 15.788], [3.366, 1.214, 19.728], [3.485, 8.073, 21.905], [6.067, 6.324, 23.017], [8.824, 4.428, 19.808], [8.216, 1.139, 19.665], [8.732, 8.074, 21.918], [6.132, 6.935, 17.32], [7.318, 9.824, 21.432], [6.929, 6.41, 19.22], [4.602, 6.325, 21.617], [10.18, 4.577, 23.438], [3.297, 8.097, 19.769], [2.121, 8.076, 23.383], [5.663, 6.566, 13.585], [9.848, 6.326, 21.624], [4.48, 1.155, 17.788], [9.746, 7.831, 18.05], [6.209, 2.342, 17.689], [3.488, 4.574, 21.902], [8.847, 9.641, 17.963], [4.928, 4.355, 15.831], [2.074, 2.825, 21.419], [5.953, 8.099, 19.553], [2.121, 4.57, 23.376], [6.444, 7.166, 15.371], [3.49, 1.073, 21.902], [8.736, 4.575, 21.917], [10.181, 1.074, 23.436], [9.85, 2.827, 21.624], [0.826, 9.82, 23.009], [0.472, 5.979, 18.25], [8.738, 1.074, 21.914], [2.121, 1.071, 23.373], [4.567, 0.914, 15.876], [7.37, 2.568, 15.899], [2.072, 6.329, 21.423], [10.179, 8.071, 23.44], [7.323, 2.829, 21.43], [2.326, 4.731, 15.993], [3.208, 10.02, 17.763], [9.653, 4.709, 18.249], [8.203, 0.846, 15.914], [8.379, 8.628, 12.548], [9.027, 4.858, 14.377], [8.319, 0.68, 10.586], [7.791, 0.745, 13.252], [9.718, 1.018, 17.652], [9.056, 3.161, 14.828], [0.791, 0.961, 19.127], [5.817, 10.269, 18.266], [0.781, 8.343, 19.172], [6.62, 7.55, 11.816], [2.834, 10.031, 14.53], [10.448, 5.249, 15.357], [5.401, 10.429, 13.744], [9.143, 9.369, 10.798], [4.54, 8.304, 17.824], [0.727, 3.287, 15.846], [5.13, 4.529, 13.763]]}, "run_times": ["melt and quench of 2 cells with the learned potential PET-MAD, 64 runs (165 atoms): 2,403 to 6,592 s each on 4 vCPUs (AMD EPYC, Intel Xeon).", "r²SCAN relaxation, 128 runs (165 atoms): 144 to 1,420 s each on 16 vCPUs (AMD EPYC, Intel Xeon).", "HSE06 single point, 4 runs (165 atoms): 436 to 690 s each on 16 vCPUs (AMD EPYC, Intel Xeon)."]}